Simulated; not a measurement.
{"material": "ZrGe₂ on β-Ga₂O₃(001)", "family": "contacts to zinc oxide and gallium oxide", "design": {"semiconductor": "beta-Ga2O3", "face": "(001)", "contact": "ZrGe2"}, "name": "ZrGe₂ on β-Ga₂O₃(001)", "semiconductor": "beta-Ga2O3", "semiconductor_face": "(001)", "contact": "ZrGe2", "contact_structure": "C49", "contact_space_group": "Cmcm", "spin": "none, so any magnetic order is left out", "terminating_element": null, "segregated_element": null, "method": "Periodic cells of alternating semiconductor and contact, each with two interfaces and its own orientation of the contact, which takes the strain. The learned potential PET-MAD chose each cell's endings and arrangement. The DFT code then relaxed all but the semiconductor's middle in r²SCAN (PAW, 480 eV). A barrier joins r²SCAN's Fermi level to the bulk's HSE06 band edges through the electrostatic potential in that middle. It and the interface energy are means of the cell's two interfaces. The interface energy is against the bulk semiconductor and the strained contact, whose strain energy is the learned potential's, at the chemical potentials given, which are in the middle of any range that is left free, and against the pure element for any added atoms. That with no reservoir has each cell at the potentials that favour it least, of those that the two crystals allow. A relaxation has settled once its forces are under 0.12 eV/Å and the next step promises under 0.03 eV, or once they are under 0.35 eV/Å and two steps have gained under 0.03 eV.", "check_against_measurements": {"summary": "This method failed its comparison with measurements on such contacts. Against published electron barriers of 28 contacts on ZnO and β-Ga₂O₃, it was 0.57 eV off (root mean square), and 0.28 eV too low on average. The difference between two contacts was 0.75 eV off, which is worse than the 0.25 eV of predicting none, as it makes barriers vary with the metal far more than measured ones do. Compounds and interface energies are unchecked. That comparison came before the search was made to favour stoichiometric faces, and a rerun of most of its cases was still worse than predicting none. The calculated gaps of ZnO and β-Ga₂O₃ are only 2.50 and 4.19 eV, against a measured 3.35 (as quoted in Allen's thesis, University of Canterbury, 2008) and 4.88 (as quoted by Mock et al., Physical Review B 96, 245205, 2017), so hole barriers are probably too low. So these values are this method's, and aren't known to be a real contact's.", "properties": {}}, "notes": ["with one cell, the barrier is that of the arrangement found, and another search could give a different one", "every interface is clean and at 0 K; the search lets the outer 3 to 4 Å of each crystal mix, which for a reactive metal can take up most or all of the contact, as that may be only 11 Å thick", "the search is short and can miss the lowest arrangement, and the barriers have no image lowering or band bending", "the k-mesh is shifted to leave out the zone's centre, so states at a band's very edge aren't sampled; a negative barrier means that the Fermi level lies in the band, and its size is rough", "in choosing the cells, any more or less O than a stoichiometric face has was priced at whichever end of the semiconductor's range of chemical potentials favours it least"], "caution": "Some of these results are doubtful; see the notes after them.", "electron_barrier_eV": -0.02, "hole_barrier_eV": 4.2, "hse06_band_gap_eV": 4.19, "interface_energy_J_per_m2": 0.85, "interface_energy_with_no_reservoir_J_per_m2": 1.59, "values_are": "means over the cells", "cells_without_a_result": 0, "barrier_standard_error_eV": 0.27, "barrier_standard_error_is": "from the 0.27 eV by which such a contact's cells usually scatter", "chemical_potentials_against_the_elements_eV": {"Ga": -2.61, "O": -1.74, "Zr": -0.94, "Ge": -0.47}, "cells": [{"contact_face": "(001)", "contact_strains_percent": [1.0, -4.7], "area_angstrom2": 55.9, "formula": "Ga48Ge25O72Zr18", "electron_barrier_eV": -0.02, "hole_barrier_eV": 4.2, "interface_energy_J_per_m2": 0.85, "k_mesh": [4, 4, 1], "largest_force_eV_per_angstrom": 0.099, "relaxation_settled": true, "thickest_mixed_layer_angstrom": 0.0, "contact_atoms": 43, "contact_atoms_over_3.6_angstrom_from_the_semiconductors": 29, "structure_from_the_learned_potential": {"lattice_angstrom": [[4.557, 6.128, 0.0], [-4.557, 6.128, 0.0], [3.254, -1.319, 37.459]], "species": ["Ge", "Zr", "Ge", "Ge", "Ge", "Zr", "Ge", "Zr", "Zr", "Ge", "Ge", "Zr", "Zr", "O", "O", "O", "Ga", "Ga", "Ga", "O", "O", "O", "Ga", "Ga", "Ga", "O", "O", "O", "O", "O", "O", "Ga", "Ga", "Ga", "O", "O", "O", "Ga", "Ga", "Ga", "O", "O", "O", "O", "O", "O", "Ga", "Ga", "Ga", "O", "O", "O", "Ga", "Ga", "Ga", "O", "O", "O", "O", "O", "O", "Ga", "Ga", "Ga", "O", "O", "O", "Ga", "Ga", "Ga", "O", "O", "O", "O", "O", "O", "Ga", "Ga", "Ga", "O", "O", "O", "Ga", "Ga", "Ga", "O", "O", "O", "O", "O", "O", "Ga", "Ga", "Ga", "O", "O", "O", "Ga", "Ga", "Ga", "O", "O", "O", "O", "O", "O", "Ga", "Ga", "Ga", "O", "O", "O", "Ga", "Ga", "Ga", "O", "O", "O", "O", "O", "O", "Ga", "Ga", "Ga", "O", "O", "O", "Ga", "Ga", "Ga", "O", "O", "O", "Zr", "Zr", "Ge", "Ge", "Zr", "Zr", "Ge", "Ge", "Ge", "Zr", "Ge", "Zr", "Ge", "Ge", "Zr", "Zr", "Ge", "Ge", "Zr", "Zr", "Ge", "Ge", "Ge", "Ge", "Ge", "Ge", "Zr", "Zr", "Ge", "Ge"], "cartesian_positions_angstrom": [[2.234, 9.021, -15.134], [2.696, 6.04, -15.14], [-1.19, 9.194, -15.144], [-0.08, 5.879, -15.066], [-3.644, 6.29, -15.076], [0.467, 3.055, -15.05], [1.045, 7.809, -13.34], [0.466, 10.475, -13.232], [-1.872, 6.933, -13.228], [2.363, 3.425, -12.821], [-1.326, 4.051, -12.787], [-0.69, 1.24, -12.306], [0.966, 5.533, -12.17], [-3.588, 6.272, -12.057], [2.867, 6.346, -10.815], [0.021, 6.327, -10.581], [0.016, 9.524, -10.545], [-1.564, 3.458, -10.345], [1.522, 3.43, -10.279], [-0.013, 2.164, -10.182], [-1.56, 8.427, -10.016], [1.529, 8.572, -9.804], [1.512, 6.718, -9.393], [-0.142, 0.458, -9.343], [-1.379, 6.697, -9.321], [-1.546, 4.751, -8.957], [-0.021, 10.868, -8.927], [1.522, 4.691, -8.799], [-3.042, 6.765, -8.227], [2.996, 6.773, -8.077], [0.032, 6.764, -8.018], [-3.052, 4.814, -7.499], [3.023, 4.795, -7.439], [0.031, 4.823, -7.416], [-0.005, 2.895, -7.257], [-1.524, 9.021, -7.186], [1.516, 9.076, -7.115], [-3.048, 8.072, -6.815], [-1.526, 1.998, -6.762], [0.004, 8.129, -6.739], [-1.524, 5.157, -6.319], [-0.001, 11.306, -6.311], [1.53, 5.168, -6.266], [3.043, 7.607, -5.037], [-0.002, 7.594, -5.021], [-3.044, 7.606, -5.064], [-1.519, 4.751, -4.484], [0.0, 10.878, -4.484], [1.519, 4.751, -4.484], [-1.519, 9.885, -4.196], [0.0, 3.757, -4.196], [1.519, 9.885, -4.196], [-1.519, 7.976, -3.866], [0.0, 1.848, -3.866], [1.519, 7.976, -3.866], [-1.519, 6.085, -3.178], [0.0, 12.213, -3.178], [1.519, 6.085, -3.178], [3.038, 8.141, -2.462], [0.0, 8.141, -2.462], [-3.038, 8.141, -2.462], [3.038, 6.251, -1.775], [0.0, 6.251, -1.775], [-3.038, 6.251, -1.775], [3.038, 4.341, -1.445], [0.0, 4.341, -1.445], [-3.038, 4.341, -1.445], [-1.519, 3.348, -1.156], [0.0, 9.476, -1.156], [1.519, 3.348, -1.156], [-1.519, 6.604, -0.616], [0.0, 0.476, -0.616], [1.519, 6.604, -0.616], [-1.519, 2.88, 0.616], [0.0, 9.008, 0.616], [1.519, 2.88, 0.616], [-1.519, 6.136, 1.156], [0.0, 0.008, 1.156], [1.519, 6.136, 1.156], [3.038, 5.143, 1.445], [0.0, 5.143, 1.445], [-3.038, 5.143, 1.445], [-1.519, 9.361, 1.775], [0.0, 3.233, 1.775], [1.519, 9.361, 1.775], [-1.519, 7.471, 2.462], [0.0, 1.343, 2.462], [1.519, 7.471, 2.462], [-1.519, 3.399, 3.178], [0.0, 9.527, 3.178], [1.519, 3.399, 3.178], [3.038, 7.636, 3.866], [0.0, 7.636, 3.866], [-3.038, 7.636, 3.866], [3.038, 5.727, 4.196], [0.0, 5.727, 4.196], [-3.038, 5.727, 4.196], [-1.519, 4.734, 4.484], [0.0, 10.861, 4.484], [1.519, 4.734, 4.484], [-1.525, 8.007, 5.04], [0.008, 1.882, 5.047], [1.52, 8.027, 5.046], [-1.518, 4.32, 6.309], [0.006, 10.414, 6.299], [1.515, 4.275, 6.277], [-1.526, 7.484, 6.762], [0.006, 1.388, 6.787], [1.534, 7.526, 6.789], [3.046, 6.541, 7.083], [0.01, 6.553, 7.11], [-3.04, 6.554, 7.224], [3.029, 4.665, 7.403], [0.018, 4.664, 7.433], [-3.032, 4.636, 7.441], [-1.526, 8.851, 8.087], [0.008, 2.746, 8.106], [1.571, 8.862, 8.149], [1.607, 4.765, 8.852], [0.099, 10.842, 8.915], [-1.426, 4.734, 8.967], [-0.028, 8.902, 9.301], [1.489, 2.912, 9.344], [-1.477, 2.826, 9.509], [3.211, 7.095, 9.707], [0.161, 7.102, 9.719], [-2.865, 7.188, 9.957], [-4.439, 6.08, 10.232], [-1.301, 6.095, 10.242], [1.692, 6.086, 10.355], [-1.191, 9.158, 10.905], [0.312, 3.036, 10.917], [1.942, 9.209, 11.086], [-2.65, 8.099, 12.133], [0.313, 9.597, 12.293], [-1.246, 5.798, 12.68], [4.324, 6.162, 12.676], [-0.936, 2.997, 12.697], [1.552, 5.916, 13.086], [1.861, 8.164, 14.491], [3.131, 4.329, 14.553], [0.844, 1.705, 14.662], [-3.078, 4.906, 14.766], [-0.106, 4.688, 14.769], [-0.869, 7.739, 14.798], [4.296, 6.165, 16.505], [2.04, 3.081, 16.621], [1.525, 5.946, 16.618], [-0.825, 2.863, 16.654], [0.787, 8.995, 16.64], [-1.483, 5.915, 16.671], [-3.161, 4.796, 18.532], [-0.883, 7.859, 18.55], [3.168, 4.618, 18.513], [0.848, 1.505, 18.51], [2.097, 7.858, 18.542], [-0.162, 4.812, 18.545], [4.299, 6.131, 20.486], [2.045, 3.11, 20.412], [1.488, 5.915, 20.452], [-0.78, 2.882, 20.42], [0.76, 8.986, 20.44], [-1.554, 5.976, 20.439]]}, "structure_relaxed_in_r2scan": {"lattice_angstrom": [[4.557, 6.128, 0.0], [-4.557, 6.128, 0.0], [3.224, -1.252, 37.48]], "species": ["Ge", "Zr", "Ge", "Ge", "Ge", "Zr", "Ge", "Zr", "Zr", "Ge", "Ge", "Zr", "Zr", "O", "O", "O", "Ga", "Ga", "Ga", "O", "O", "O", "Ga", "Ga", "Ga", "O", "O", "O", "O", "O", "O", "Ga", "Ga", "Ga", "O", "O", "O", "Ga", "Ga", "Ga", "O", "O", "O", "O", "O", "O", "Ga", "Ga", "Ga", "O", "O", "O", "Ga", "Ga", "Ga", "O", "O", "O", "O", "O", "O", "Ga", "Ga", "Ga", "O", "O", "O", "Ga", "Ga", "Ga", "O", "O", "O", "O", "O", "O", "Ga", "Ga", "Ga", "O", "O", "O", "Ga", "Ga", "Ga", "O", "O", "O", "O", "O", "O", "Ga", "Ga", "Ga", "O", "O", "O", "Ga", "Ga", "Ga", "O", "O", "O", "O", "O", "O", "Ga", "Ga", "Ga", "O", "O", "O", "Ga", "Ga", "Ga", "O", "O", "O", "O", "O", "O", "Ga", "Ga", "Ga", "O", "O", "O", "Ga", "Ga", "Ga", "O", "O", "O", "Zr", "Zr", "Ge", "Ge", "Zr", "Zr", "Ge", "Ge", "Ge", "Zr", "Ge", "Zr", "Ge", "Ge", "Zr", "Zr", "Ge", "Ge", "Zr", "Zr", "Ge", "Ge", "Ge", "Ge", "Ge", "Ge", "Zr", "Zr", "Ge", "Ge"], "cartesian_positions_angstrom": [[2.204, 9.024, -15.2], [2.696, 6.031, -15.174], [-1.161, 9.181, -15.201], [-0.114, 5.847, -15.112], [-3.66, 6.291, -15.091], [0.462, 3.043, -15.096], [1.063, 7.794, -13.375], [0.49, 10.473, -13.219], [-1.835, 6.967, -13.305], [2.346, 3.458, -12.966], [-1.278, 4.09, -12.831], [-0.642, 1.237, -12.33], [1.016, 5.537, -12.173], [-3.542, 6.28, -12.099], [2.866, 6.321, -10.8], [0.026, 6.328, -10.55], [0.021, 9.503, -10.549], [-1.571, 3.472, -10.373], [1.506, 3.428, -10.319], [0.002, 2.111, -10.203], [-1.558, 8.451, -9.945], [1.532, 8.575, -9.752], [1.511, 6.715, -9.4], [-0.162, 0.43, -9.37], [-1.371, 6.7, -9.327], [-1.547, 4.756, -8.904], [-0.023, 10.866, -8.871], [1.518, 4.694, -8.754], [-3.044, 6.768, -8.195], [2.999, 6.78, -8.061], [0.022, 6.778, -7.99], [-3.053, 4.831, -7.504], [3.017, 4.81, -7.44], [0.029, 4.84, -7.424], [-0.005, 2.913, -7.192], [-1.529, 9.048, -7.096], [1.514, 9.1, -7.044], [-3.048, 8.069, -6.822], [-1.53, 1.999, -6.77], [0.004, 8.136, -6.738], [-1.522, 5.171, -6.288], [-0.005, 11.322, -6.279], [1.523, 5.201, -6.238], [3.041, 7.626, -5.017], [-0.001, 7.611, -4.996], [-3.044, 7.622, -5.041], [-1.519, 4.751, -4.484], [0.0, 10.878, -4.484], [1.519, 4.751, -4.484], [-1.519, 9.885, -4.196], [0.0, 3.757, -4.196], [1.519, 9.885, -4.196], [-1.519, 7.976, -3.866], [0.0, 1.848, -3.866], [1.519, 7.976, -3.866], [-1.519, 6.085, -3.178], [0.0, 12.213, -3.178], [1.519, 6.085, -3.178], [3.038, 8.141, -2.462], [0.0, 8.141, -2.462], [-3.038, 8.141, -2.462], [3.038, 6.251, -1.775], [0.0, 6.251, -1.775], [-3.038, 6.251, -1.775], [3.038, 4.341, -1.445], [0.0, 4.341, -1.445], [-3.038, 4.341, -1.445], [-1.519, 3.348, -1.156], [0.0, 9.476, -1.156], [1.519, 3.348, -1.156], [-1.519, 6.604, -0.616], [0.0, 0.476, -0.616], [1.519, 6.604, -0.616], [-1.519, 2.88, 0.616], [0.0, 9.008, 0.616], [1.519, 2.88, 0.616], [-1.519, 6.136, 1.156], [0.0, 0.008, 1.156], [1.519, 6.136, 1.156], [3.038, 5.143, 1.445], [0.0, 5.143, 1.445], [-3.038, 5.143, 1.445], [-1.519, 9.361, 1.775], [0.0, 3.233, 1.775], [1.519, 9.361, 1.775], [-1.519, 7.471, 2.462], [0.0, 1.343, 2.462], [1.519, 7.471, 2.462], [-1.519, 3.399, 3.178], [0.0, 9.527, 3.178], [1.519, 3.399, 3.178], [3.038, 7.636, 3.866], [0.0, 7.636, 3.866], [-3.038, 7.636, 3.866], [3.038, 5.727, 4.196], [0.0, 5.727, 4.196], [-3.038, 5.727, 4.196], [-1.519, 4.734, 4.484], [0.0, 10.861, 4.484], [1.519, 4.734, 4.484], [-1.521, 7.98, 5.018], [0.01, 1.856, 5.022], [1.523, 7.999, 5.026], [-1.505, 4.294, 6.279], [0.03, 10.391, 6.265], [1.534, 4.249, 6.244], [-1.506, 7.46, 6.766], [0.017, 1.359, 6.786], [1.549, 7.507, 6.799], [3.058, 6.5, 7.002], [0.028, 6.513, 7.044], [-3.024, 6.516, 7.16], [3.06, 4.63, 7.406], [0.034, 4.627, 7.436], [-3.004, 4.6, 7.47], [-1.498, 8.815, 8.06], [0.039, 2.714, 8.064], [1.584, 8.829, 8.129], [1.609, 4.727, 8.794], [0.095, 10.826, 8.854], [-1.43, 4.717, 8.918], [-0.001, 8.879, 9.315], [1.511, 2.869, 9.334], [-1.413, 2.796, 9.561], [3.201, 7.042, 9.647], [0.144, 7.065, 9.703], [-2.871, 7.174, 9.985], [-4.453, 6.049, 10.271], [-1.313, 6.059, 10.282], [1.686, 6.034, 10.312], [-1.182, 9.203, 10.834], [0.21, 3.044, 10.801], [1.918, 9.17, 11.036], [-2.66, 8.262, 12.151], [0.341, 9.644, 12.287], [-1.439, 5.855, 12.716], [4.27, 6.211, 12.728], [-0.951, 3.038, 12.727], [1.45, 5.973, 13.041], [1.853, 8.172, 14.51], [3.055, 4.383, 14.44], [0.807, 1.758, 14.649], [-3.144, 4.903, 14.801], [-0.161, 4.765, 14.728], [-0.906, 7.817, 14.796], [4.257, 6.218, 16.51], [2.011, 3.122, 16.598], [1.491, 5.996, 16.582], [-0.862, 2.918, 16.61], [0.737, 9.044, 16.638], [-1.552, 5.969, 16.653], [-3.191, 4.846, 18.534], [-0.916, 7.9, 18.54], [3.126, 4.657, 18.491], [0.812, 1.559, 18.475], [2.083, 7.9, 18.515], [-0.179, 4.855, 18.498], [4.275, 6.18, 20.458], [2.013, 3.164, 20.403], [1.456, 5.982, 20.408], [-0.827, 2.945, 20.375], [0.71, 9.043, 20.433], [-1.558, 5.993, 20.428]]}}], "notes_on_the_results": {"notes": ["at electron barriers under 0.31 eV the Fermi level is inside r²SCAN's own conduction band, whose electrons may hold the barrier up", "the search could add or remove atoms at the chemical potentials given, as if from a reservoir, and the interface energy includes what that gained; had the two crystals been their only source, with pure elements left over, the same cells would give 1.59 J/m², or less if those elements reacted in turn", "the valence edge is the highest level on the k-mesh, without spin–orbit coupling, so the gap and the hole barrier may be a little over this method's converged values"]}, "run_times": ["structure search with the learned potential PET-MAD (163 atoms): 988 s on 16 vCPUs (AMD EPYC).", "r²SCAN relaxation (163 atoms): 180 s on 16 vCPUs (Intel Xeon).", "r²SCAN single point (163 atoms): 675 s on 16 vCPUs (AMD EPYC)."]}